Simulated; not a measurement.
{"formula": "AgNi(SO4)F", "space_group": "P-1", "property": "relaxed structure and formation energy", "method": {"name": "r²SCAN+U (U = 2.4 eV on Ni)", "program": "dft", "known_error": "On oxides and halides with a U in our tests, it missed measured formation enthalpies by 0.03 eV per atom and volumes by 1% on average. Its competing phases and elements may have used any of our builds. Put on one zero, their energies agreed within 0.13 meV per atom in nine of ten, but about one magnetic run in fifty ended in another state."}, "notes": ["The hull is built from a list of measured and predicted phases of these elements, in the same method. Most of those were relaxed by a learned potential and then loosely by DFT, which in a few left the potential's cell as it was.", "The energies of the metals with a U, and of O₂, F₂ and Cl₂, each have a shift that is fitted to measured formation enthalpies.", "In our tests on fluorides of Cr and Co, the method favoured the metal's higher valence by about 0.2 eV per metal atom, which bears on the energy above the hull.", "A label such as Ni1 counts that element's sites, in the structure's order.", "Our list of phases has no other structure of this formula, so none was compared.", "Its gap is called direct or indirect in the zone of the magnetic cell, which is twice as large as the crystal's primitive cell and folds its bands.", "In our tests on oxides of divalent Mn or Ni, the gap in r²SCAN with a U was mostly too narrow, by up to 1.8 eV.", "r²SCAN+U can choose the wrong magnetic order, or give one to a crystal that really has none."], "structure": {"cell": {"a": 5.439, "b": 5.538, "c": 7.182, "alpha": 107.72, "beta": 102.85, "gamma": 104.92}, "sites": [["Ag", "2i", 0.3445, 0.6619, 0.2089], ["Ni", "1a", 0, 0, 0], ["Ni", "1b", 0, 0, 0.5], ["S", "2i", 0.3113, 0.6831, 0.7311], ["O", "2i", 0.1115, 0.6871, 0.8428], ["O", "2i", 0.2445, 0.4072, 0.5788], ["O", "2i", 0.3192, 0.8771, 0.6254], ["O", "2i", 0.4185, 0.2395, 0.1154], ["F", "2i", -0.041, 0.1156, 0.7701]], "relaxed_in": "r²SCAN+U (U = 2.4 eV on Ni)", "before_relaxation": {"source": "a calculated one from the Open Quantum Materials Database", "space_group": "P-1", "cell": {"a": 5.404, "b": 5.444, "c": 7.065, "alpha": 109.4, "beta": 102.46, "gamma": 103.58}, "sites": [["Ag", "2i", 0.345, 0.6674, 0.1933], ["Ni", "1a", 0, 0, 0], ["Ni", "1b", 0, 0, 0.5], ["S", "2i", 0.3174, 0.6788, 0.7135], ["O", "2i", 0.1292, 0.6948, 0.8395], ["O", "2i", 0.2414, 0.3948, 0.5533], ["O", "2i", 0.3227, 0.8767, 0.6079], ["O", "2i", 0.4066, 0.2459, 0.1392], ["F", "2i", 0.0019, 0.1498, 0.789]]}}, "values": {"formation_energy_eV_per_atom": -1.453, "energy_above_hull_meV_per_atom": 19, "band_gap_eV": 3.39, "gap_is_direct": false, "least_direct_gap_eV": 3.42, "density_g_per_cm3": 4.97, "volume_Å3_per_atom": 11.76, "magnetic_order": "antiferromagnetic", "kind_of_order_is_decided_in_this_method": true, "net_moment_μB_per_formula_unit": 0.0, "dimensions_of_bonding": 3, "is_polar": false, "nearest_neighbours_Å": {"S–O": 1.48, "Ni–F": 1.93, "Ag–F": 2.3}, "neighbours": {"Ag": "1 F at 2.30 Å and 6 O at 2.39 to 2.91 Å [1 more O at 3.02 Å]", "Ni1 and Ni2": "2 F at 1.93 Å and 4 O at 2.07 to 2.14 Å [NiF₂O₄ octahedron, angles 84 to 96°]", "S": "4 O (1 at 1.48 and 3 at 1.49 Å)", "O1": "1 S at 1.49 Å, 1 Ni at 2.07 Å (S–O–Ni 131°) and 2 Ag at 2.59 and 2.72 Å", "O2 and O4": "1 S at 1.48 to 1.49 Å, 1 Ni at 2.13 to 2.14 Å (S–O–Ni 141 to 148°) and 1 Ag at 2.39 to 2.60 Å", "O3": "1 S at 1.49 Å, 1 Ni at 2.14 Å (S–O–Ni 128°) and 2 Ag at 2.46 and 2.91 Å", "F": "2 Ni at 1.93 Å (137° apart) and 1 Ag at 2.30 Å"}, "shortest_distances_of_other_pairs_Å": {"Ag–S": 3.05, "Ag–Ni": 3.33, "Ni–Ni": 3.59, "Ag–Ag": 3.81}, "lowest_mixture_of_other_formulas": [{"formula": "Ag2SO4", "space_group": "Fddd", "share_of_atoms": 0.438, "formation_energy_eV_per_atom": -1.071, "structure_is_from": "the Materials Project"}, {"formula": "NiSO4", "space_group": "Cmcm", "share_of_atoms": 0.375, "formation_energy_eV_per_atom": -1.521, "structure_is_from": "the Materials Project"}, {"formula": "NiF2", "space_group": "P4_2/mnm", "share_of_atoms": 0.188, "formation_energy_eV_per_atom": -2.309, "structure_is_from": "the Materials Project"}], "energy_above_that_mixture_meV_per_atom": 19}, "notes_on_the_results": {"notes": ["DFT reaches this structure both by itself and after a learned potential has taken the relaxation's first steps. No distortion of lower symmetry was looked for, except any that an order of spins or orbitals brings, so the crystal may be unstable against one.", "Through its 6 O and 1 F, Ag shares edges with 2 Ag, 4 Ni and 1 S, and corners with 4 S. Through its 4 O and 2 F, each Ni shares edges with 4 Ag, and corners with 2 Ni (Ni–F–Ni 137°) and 4 S. Through its 4 O, S shares an edge with 1 Ag, and corners with 4 Ag and 4 Ni.", "The formation energy is relative to fcc Ag, Ni's fitted energy, orthorhombic S₈, O₂'s fitted energy and F₂'s fitted energy.", "Occupations of the d shells' natural orbitals, out of 1 for each spin, with U = 2.4 eV on Ni: Ni1, majority 1.00 × 3, 0.99 × 2 and minority 1.00 × 3, 0.12, 0.09; Ni2, majority 1.00 × 4, 0.99 and minority 1.00 × 3, 0.12, 0.09."]}, "run_times": {"relaxation_and_ground_state": ["The learned potential PET-OMat, first guess at the structure, which DFT may not use (16 atoms): 8 s on 4 vCPUs (AMD EPYC).", "r²SCAN+U single point, 2 runs (16 atoms): 14 s (60 k-points, light settings) and 28 s (48 k-points, spin-polarised) on 4 vCPUs (AMD EPYC).", "r²SCAN+U single point, 21 runs (spin-polarised): from 6 s (16 atoms, 64 k-points, light settings) to 60 s (32 atoms, 120 k-points) on 16 vCPUs (AMD EPYC), summing to 6.4 min.", "r²SCAN+U relaxation, 2 runs (16 atoms, spin-polarised): 21 s (45 k-points, 6 steps) and 24 s (48 k-points, 8 steps) on 16 vCPUs (AMD EPYC).", "r²SCAN+U single point with band energies, 2 runs (32 atoms, 120 k-points, spin-polarised): 62 s (bands at 44 k-points) and 81 s (bands at 105 k-points) on 16 vCPUs (AMD EPYC).", "Together these used 2.6 vCPU-hours."]}}